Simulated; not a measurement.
{"formula": "Tl2CaPaS4", "space_group": "P2/m", "property": "magnetic ground state among collinear orders", "method": {"name": "r²SCAN+rVV10", "program": "dft", "known_error": "On compounds of Ce, Yb and the actinides in our tests, it told rightly whether a magnet has a net moment or is an antiferromagnet in 29 of 41, and gave moments to 30 of 43 that have no magnetic order. Its competing phases and elements may have used any of our builds. Put on one zero, their energies agreed within 0.13 meV per atom in nine of ten, but about one magnetic run in fifty ended in another state."}, "notes": ["The moments are spins alone, and a site's is that within a sphere whose radius is about 0.4 of its atom's shortest bond.", "The values with spin–orbit coupling rest on a further run, with no atom moved and the spins started along c. All the others leave it out.", "Few compounds of Pa have been made, so a missing competing phase is likelier than usual.", "A partly filled 5f shell has several states in r²SCAN, and a calculation can end in one that is up to 0.1 eV per atom above the lowest, with another gap and another ranking of the magnetic orders.", "The moments on protactinium are the spins alone, without the orbital moment, which opposes the spin and is usually as large or larger. The real moments on protactinium, and their order, may be quite different, or they may vanish.", "r²SCAN puts the filled 5f levels of protactinium too high and the empty ones too low, which can close a gap.", "r²SCAN+rVV10 can give a metal moments that are too large, or that the real one lacks, and can choose the wrong order."], "caution": "Some of these results are doubtful; see the notes after them.", "structure": {"cell": {"a": 7.023, "b": 4.032, "c": 7.813, "beta": 107.08}, "sites": [["Tl", "1a", 0, 0, 0], ["Tl", "1e", 0.5, 0.5, 0], ["Ca", "1f", 0, 0.5, 0.5], ["Pa", "1g", 0.5, 0, 0.5], ["S", "2m", 0.2485, 0, 0.7004], ["S", "2n", 0.2741, 0.5, 0.2964]], "relaxed_in": "r²SCAN+rVV10", "starting_structure": "a calculated one from the Alexandria database"}, "values": {"magnetic_order": "antiferromagnetic", "kind_of_order_is_decided_in_this_method": false, "net_moment_μB_per_formula_unit": 0.0, "site_moments_μB": {"Pa": [0.76, -0.76]}, "with_spin_orbit": {"sizes_of_spin_moments_μB": {"Pa": 0.68}}, "without_it_on_the_same_k_points": {"sizes_of_spin_moments_μB": {"Pa": 0.76}}, "list_of_orders": [{"order": "the ground state's order (spins opposed in none of the Pa–Pa pairs at 4.03 Å, none at 7.02 Å and all at 7.81 Å)", "energy_meV_per_magnetic_atom": -0.8}, {"order": "parallel spins", "energy_meV_per_magnetic_atom": 0}, {"order": "spins opposed in none of the Pa–Pa pairs at 4.03 Å, all at 7.02 Å and none at 7.81 Å", "energy_meV_per_magnetic_atom": 2.1}, {"order": "spins opposed in none of the Pa–Pa pairs at 4.03 Å, all at 7.02 Å and all at 7.81 Å", "energy_meV_per_magnetic_atom": 6.2}, {"order": "spins opposed in all of the Pa–Pa pairs at 4.03 Å, all at 7.02 Å and none at 7.81 Å", "energy_meV_per_magnetic_atom": 27}]}, "ground_state": {"method": "r²SCAN+rVV10", "program": "dft", "energy_above_hull_meV_per_atom": 30}, "notes_on_the_results": {"notes": ["By their coarse meshes of k-points, the list's energies can be several meV off.", "The magnetic order is undecided, since the lowest states are too close to rank with confidence. One of them has a net moment of 1.0 μB per formula unit, and the values are for another. Spins are parallel out to 7.02 Å, and opposed in all of the Pa–Pa pairs at 7.81 Å and in none at 8.06 Å. The spins form alternating (001) layers, 7.5 Å apart.", "This is the lowest state found from ten collinear starts. The list's distances and energies, per Pa, are from rougher runs with fewer k-points, on the structure relaxed from parallel spins. With the two compared states relaxed and with the full k-points, this state lies 0.7 meV per Pa below parallel spins. The list leaves out further states, from +25 up.", "Spin–orbit coupling takes the ground state's density of states at the Fermi level from 0.23 to 0.50 per eV per atom."]}}